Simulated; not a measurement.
{"material": "LaScO₃/Ba₀.₅Sr₀.₅Sn₀.₇₅Ge₀.₂₅O₃ on LaScO₃(001)", "family": "junctions of perovskite oxides", "design": {"substrate": "LaScO3", "face": "001", "first": "LaScO3", "second": "Ba0.5Sr0.5Sn0.75Ge0.25O3"}, "junction": "LaScO₃/Ba₀.₅Sr₀.₅Sn₀.₇₅Ge₀.₂₅O₃ on LaScO₃(001)", "structure": "perovskite", "substrate": "LaScO₃", "face": "(001)", "method": {"program": "dft", "version": "0.2.0 for most permittivities and relaxations of superlattices", "settings": "PAW at 520 eV. Each layer is relaxed in r²SCAN as a strained bulk crystal. Its band edges are those of a dielectric-dependent hybrid, which is PBE0 with its share of exact exchange set once to the inverse of the layer's electronic permittivity in r²SCAN. r²SCAN adds the shifts from a finer k-mesh and from spin–orbit coupling. The potentials at the atoms of an r²SCAN superlattice line up the two layers, whose middles are held while the interfaces relax, and the barriers are the mean of its two interfaces'."}, "check_against_measurements": {"summary": "The barrier for holes was compared with five measured junctions (Schafranek et al., 2011; Treske et al., 2015; Baniecki et al., 2017; Kim et al., 2019; Hoffmann et al., 2026), which are too few for a verdict. Two of the five are photoemission values that their authors think 0.3 and 0.4 eV too small, and two more junctions were left out since laboratories disagree. Its mean error was 0.58 eV in a value, more than the measured values' mean size of 0.34 eV, and 0.43 eV in a change between two junctions, which beats predicting no change (0.73 eV) only through one of the five. Two barriers calculated as 1.1 eV were measured as 0.16 and 0.30 eV, and one calculated as −0.54 eV as 0.15 eV. HSE06, which hadn't been chosen beforehand, did better on the same five, with 0.37 eV in a value and 0.16 eV in a change. The barrier for electrons did worse than predicting no change, with a mean error of 1.2 eV on six junctions, whose values were derived from valence offsets and gaps, or from tunnelling fits that their authors call underestimates (Kim et al., 2017 and 2019; Cho et al., 2021). Alloys and the gaps are unchecked.", "properties": {"barrier for holes": {"bar": "missed, with too few cases, an error in a change of 0.43 eV, against a bar of 0.35 and 0.73 for predicting no change, and an error in a value of 0.58 eV, against a bar of 0.17", "least_change_taken_as_resolved": "0.75 eV"}}, "failed": {"barrier for electrons": "an error in a change of 0.83 eV, against a bar of 0.13 and 0.27 for predicting no change"}}, "warnings": "An alloy is one small ordered cell, the interfaces are undoped, and the atoms don't vibrate. Whether a layer could be grown, or would relax its strain, separate or take another structure, is untested. Each bulk layer keeps a centre of inversion, so a ferroelectric is calculated unpolarised. The superlattice's free planes can polarise. In five junctions with a titanate, barring their moves in the plane changed the r²SCAN line-up by up to 0.05 eV. Relaxed in the DFT code's r²SCAN, eleven alloys' lattice constants lay from 0.1% below to 0.8% above the interpolated ones, so an alloy's strains can be out by that much. Two B cations in equal amounts are in rock-salt order, whose gap may be far from a random alloy's. The layers share an AO plane at one interface and a BO₂ plane at the other, and the barriers are the mean of the two. Those planes leave no charge even where the cations' valences differ, so any electron gas is left out.", "definitions": "The barrier for electrons is the second layer's conduction edge less the first's, and that for holes is the first's valence edge less the second's. Of the four methods, the last is the result, and the only one that the check against measurements speaks of. The substrate only sets the lattice in the plane. Strain is positive under tension, against a lattice that in an alloy is interpolated linearly between calculated ones.", "barriers_from_the_first_layer_into_the_second_eV": {"r²SCAN": {"electrons": -2.945, "holes": 0.145}, "HSE06": {"electrons": -3.487, "holes": 0.277}, "dielectric-dependent hybrid": {"electrons": -3.431, "holes": 0.372}, "that hybrid with spin–orbit coupling": {"electrons": -3.433, "holes": 0.382}}, "calculated_alignment": "staggered (type II)", "layers": [{"material": "LaScO₃", "is_an_ordered_model_of_an_alloy": false, "strains_along_the_cell_vectors_in_the_plane_percent": [0.0, 0.0], "principal_strains_in_the_plane_percent": [0.0, 0.0], "strain_along_the_growth_percent": -0.12, "mean_bonds_A": {"Sc–O": 2.104}, "mean_B_O_B_angles_degrees": {"in the plane": 149.3, "across the plane": 147.5}, "electronic_permittivity_r2scan": 4.64, "share_of_exact_exchange": 0.216, "orbitals_of_the_edges_r2scan": {"valence": {"O 2p": 0.96, "La 5p": 0.011, "La 5d": 0.019, "La 4f": 0.006}, "conduction": {"O 2p": 0.022, "Sc 3d": 0.63, "La 5d": 0.099, "La 4f": 0.249}}, "gap_eV": {"r²SCAN": 4.437, "HSE06": 5.776, "dielectric-dependent hybrid": 6.172, "that hybrid with spin–orbit coupling": 6.168}, "structure_before_relaxing_A": {"symbols": ["O", "O", "O", "O", "O", "O", "O", "O", "O", "O", "O", "O", "Sc", "Sc", "Sc", "Sc", "La", "La", "La", "La"], "cell": [[5.733, 0.0, 0.0], [0.0, 5.733, 0.0], [0.0, 0.0, 8.107]], "positions": [[1.289925, 1.576575, -0.202692], [4.156425, 1.289925, 0.202692], [1.576575, 4.443075, -0.202692], [4.443075, 4.156425, 0.202692], [0.286626, 0.0, 2.02675], [2.579874, 2.8665, 2.02675], [1.289925, 1.576575, 4.256192], [4.156425, 1.289925, 3.850808], [1.576575, 4.443075, 4.256192], [4.443075, 4.156425, 3.850808], [-0.286626, 0.0, 6.08025], [3.153126, 2.8665, 6.08025], [0.0, 0.0, 0.0], [2.8665, 2.8665, 0.0], [0.0, 0.0, 4.0535], [2.8665, 2.8665, 4.0535], [2.8665, 0.0, 2.02675], [0.0, 2.8665, 2.02675], [2.8665, 0.0, 6.08025], [0.0, 2.8665, 6.08025]]}, "structure_after_relaxing_A": {"symbols": ["O", "O", "O", "O", "O", "O", "O", "O", "O", "O", "O", "O", "Sc", "Sc", "Sc", "Sc", "La", "La", "La", "La"], "cell": [[5.733, 0.0, 0.0], [0.0, 5.733, 0.0], [0.0, 0.0, 8.097501]], "positions": [[1.182107, 1.69116, 7.6738], [4.048607, 1.17534, 0.423701], [1.684393, 4.55766, 7.6738], [4.550893, 4.04184, 0.423701], [0.56364, 0.175148, 2.024375], [2.30286, 3.041648, 2.024375], [1.182107, 1.69116, 4.472452], [4.048607, 1.17534, 3.625049], [1.684393, 4.55766, 4.472452], [4.550893, 4.04184, 3.625049], [5.16936, -0.175148, 6.073126], [3.43014, 2.691352, 6.073126], [0.0, 0.0, -0.0], [2.8665, 2.8665, -0.0], [0.0, 0.0, 4.048751], [2.8665, 2.8665, 4.048751], [2.921745, -0.229547, 2.024375], [-0.055245, 2.636953, 2.024375], [2.811255, 0.229547, 6.073126], [0.055245, 3.096047, 6.073126]]}}, {"material": "Ba₀.₅Sr₀.₅Sn₀.₇₅Ge₀.₂₅O₃", "is_an_ordered_model_of_an_alloy": true, "strains_along_the_cell_vectors_in_the_plane_percent": [0.54, 0.54], "principal_strains_in_the_plane_percent": [0.54, 0.54], "strain_along_the_growth_percent": -0.11, "mean_bonds_A": {"Sn–O": 2.06, "Ge–O": 1.942}, "mean_B_O_B_angles_degrees": {"in the plane": 170.3, "across the plane": 171.7}, "electronic_permittivity_r2scan": 4.29, "share_of_exact_exchange": 0.233, "orbitals_of_the_edges_r2scan": {"valence": {"O 2p": 0.999}, "conduction": {"O 2s": 0.23, "O 2p": 0.144, "Sn 5s": 0.451, "Ge 4s": 0.131, "Ba 6s": 0.021, "Sr 5s": 0.016}}, "gap_eV": {"r²SCAN": 1.637, "HSE06": 2.566, "dielectric-dependent hybrid": 3.114, "that hybrid with spin–orbit coupling": 3.117}, "structure_before_relaxing_A": {"symbols": ["O", "O", "O", "O", "O", "O", "O", "O", "O", "O", "O", "O", "Sn", "Sn", "Sn", "Ge", "Ba", "Sr", "Ba", "Sr"], "cell": [[5.733, 0.0, 0.0], [0.0, 5.733, 0.0], [0.0, 0.0, 8.037809]], "positions": [[1.289925, 1.576575, -0.200941], [4.156425, 1.289925, 0.200941], [1.576575, 4.443075, -0.200941], [4.443075, 4.156425, 0.200941], [0.286655, 0.0, 2.009452], [2.579845, 2.8665, 2.009452], [1.289925, 1.576575, 4.219846], [4.156425, 1.289925, 3.817963], [1.576575, 4.443075, 4.219846], [4.443075, 4.156425, 3.817963], [-0.286655, 0.0, 6.028357], [3.153155, 2.8665, 6.028357], [0.0, 0.0, 0.0], [2.8665, 2.8665, 0.0], [0.0, 0.0, 4.018904], [2.8665, 2.8665, 4.018904], [2.8665, 0.0, 2.009452], [0.0, 2.8665, 2.009452], [2.8665, 0.0, 6.028357], [0.0, 2.8665, 6.028357]]}, "structure_after_relaxing_A": {"symbols": ["O", "O", "O", "O", "O", "O", "O", "O", "O", "O", "O", "O", "Sn", "Sn", "Sn", "Ge", "Ba", "Sr", "Ba", "Sr"], "cell": [[5.733, 0.0, 0.0], [0.0, 5.733, 0.0], [0.007079, -0.006132, 8.055219]], "positions": [[1.26001, 1.614766, 7.918347], [4.157892, 1.299216, -0.03012], [1.582187, 4.427652, 8.085339], [4.480069, 4.112102, 0.136872], [0.062545, 0.14903, 2.029326], [2.774769, 2.775806, 2.121216], [1.475894, 1.493199, 4.14903], [4.305267, 1.534405, 4.049407], [1.434813, 4.192463, 4.005812], [4.264185, 4.233669, 3.906189], [5.677535, -0.155162, 6.025893], [2.96531, 2.951062, 5.934003], [0.0, -0.0, 0.0], [2.8665, 2.8665, 0.0], [0.00354, -0.003066, 4.027609], [2.87004, 2.863434, 4.027609], [2.879543, -0.008494, 2.070558], [0.026735, 2.844711, 2.097211], [2.860537, 0.002362, 5.984661], [-0.019656, 2.882157, 5.958008]]}}], "superlattice": {"thicknesses_A": {"Ba₀.₅Sr₀.₅Sn₀.₇₅Ge₀.₂₅O₃": 22.2, "LaScO₃": 26.3}, "atoms_held": [1, 3, 6, 8, 11, 14, 17, 20, 23, 26, 29, 31, 34, 36, 39, 42, 45, 48, 51, 53, 56, 59, 63, 66, 70, 73, 76, 79, 82, 85, 89, 92, 95, 98, 102, 105, 108, 111, 115, 118], "structure_before_relaxing_A": {"symbols": ["O", "O", "O", "O", "O", "O", "O", "O", "O", "O", "O", "O", "O", "O", "O", "O", "O", "O", "O", "O", "O", "O", "O", "O", "O", "O", "O", "O", "O", "O", "O", "O", "O", "Sn", "Sn", "Sn", "Sn", "Sn", "Sn", "Sn", "Sn", "Ge", "Ge", "Ge", "Ba", "Ba", "Ba", "Sr", "Sr", "Sr", "Ba", "Ba", "Sr", "Sr", "Sr", "O", "O", "O", "O", "O", "O", "O", "O", "O", "O", "O", "O", "O", "O", "O", "O", "O", "O", "O", "O", "O", "O", "O", "O", "O", "O", "O", "O", "O", "O", "O", "O", "O", "O", "O", "O", "O", "O", "O", "Sc", "Sc", "Sc", "Sc", "Sc", "Sc", "Sc", "Sc", "Sc", "Sc", "Sc", "Sc", "Sc", "La", "La", "La", "La", "La", "La", "La", "La", "La", "La", "La", "La", "La"], "cell": [[5.733, 0.0, 0.0], [0.0, 5.733, 0.0], [0.019467, -0.016863, 48.46873]], "positions": [[1.272398, 1.604035, 48.331859], [1.26001, 1.614766, 7.918347], [1.267089, 1.608634, 15.973566], [4.164971, 1.293084, 8.025099], [4.17205, 1.286952, 16.080318], [1.575108, 4.433784, 0.03012], [1.582187, 4.427652, 8.085339], [1.589266, 4.42152, 16.140558], [4.487148, 4.10597, 8.192091], [4.494227, 4.099838, 16.24731], [0.062545, 0.14903, 2.029326], [0.069624, 0.142898, 10.084545], [0.076703, 0.136766, 18.139764], [2.774769, 2.775806, 2.121216], [2.781848, 2.769674, 10.176435], [2.788927, 2.763542, 18.231654], [1.475894, 1.493199, 4.14903], [1.482973, 1.487067, 12.204249], [1.490052, 1.480935, 20.259468], [4.305267, 1.534405, 4.049407], [4.312346, 1.528273, 12.104626], [4.319425, 1.522141, 20.159845], [1.434813, 4.192463, 4.005812], [1.441892, 4.186331, 12.061031], [1.448971, 4.180199, 20.11625], [4.264185, 4.233669, 3.906189], [4.271264, 4.227537, 11.961408], [4.278343, 4.221405, 20.016627], [5.677535, 5.577838, 6.025893], [5.684614, 5.571706, 14.081112], [2.96531, 2.951062, 5.934003], [2.972389, 2.94493, 13.989222], [2.979468, 2.938798, 22.044441], [-0.0, -0.0, 0.0], [0.007079, 5.726868, 8.055219], [0.014158, 5.720736, 16.110438], [2.873579, 2.860368, 8.055219], [2.880658, 2.854236, 16.110438], [0.00354, 5.729934, 4.027609], [0.010619, 5.723802, 12.082828], [0.017698, 5.71767, 20.138047], [2.87004, 2.863434, 4.027609], [2.877119, 2.857302, 12.082828], [2.884198, 2.85117, 20.138047], [2.879543, 5.724506, 2.070558], [2.886622, 5.718374, 10.125777], [2.893701, 5.712242, 18.180996], [0.026735, 2.844711, 2.097211], [0.033814, 2.838579, 10.15243], [0.040893, 2.832447, 18.207649], [2.860537, 0.002362, 5.984661], [2.867616, -0.00377, 14.03988], [5.713344, 2.882157, 5.958008], [5.720423, 2.876025, 14.013227], [5.727502, 2.869893, 22.068446], [1.201574, 1.674297, 23.752526], [1.201574, 1.674297, 31.850027], [1.201574, 1.674297, 39.947528], [4.068074, 1.158477, 24.599928], [4.068074, 1.158477, 32.697429], [4.068074, 1.158477, 40.79493], [4.048607, 1.17534, 0.423701], [1.70386, 4.540797, 23.752526], [1.70386, 4.540797, 31.850027], [1.70386, 4.540797, 39.947528], [4.57036, 4.024977, 24.599928], [4.57036, 4.024977, 32.697429], [4.57036, 4.024977, 40.79493], [4.550893, 4.04184, 0.423701], [0.583107, 0.158285, 26.200602], [0.583107, 0.158285, 34.298103], [0.583107, 0.158285, 42.395604], [2.322327, 3.024785, 26.200602], [2.322327, 3.024785, 34.298103], [2.322327, 3.024785, 42.395604], [1.201574, 1.674297, 28.648679], [1.201574, 1.674297, 36.74618], [1.201574, 1.674297, 44.843681], [4.068074, 1.158477, 27.801276], [4.068074, 1.158477, 35.898777], [4.068074, 1.158477, 43.996278], [1.70386, 4.540797, 28.648679], [1.70386, 4.540797, 36.74618], [1.70386, 4.540797, 44.843681], [4.57036, 4.024977, 27.801276], [4.57036, 4.024977, 35.898777], [4.57036, 4.024977, 43.996278], [5.188827, 5.540989, 22.151852], [5.188827, 5.540989, 30.249353], [5.188827, 5.540989, 38.346854], [5.188827, 5.540989, 46.444355], [3.449607, 2.674489, 30.249353], [3.449607, 2.674489, 38.346854], [3.449607, 2.674489, 46.444355], [0.019467, 5.716137, 24.176227], [0.019467, 5.716137, 32.273728], [0.019467, 5.716137, 40.371229], [2.885967, 2.849637, 24.176227], [2.885967, 2.849637, 32.273728], [2.885967, 2.849637, 40.371229], [2.8665, 2.8665, -0.0], [0.019467, 5.716137, 28.224978], [0.019467, 5.716137, 36.322479], [0.019467, 5.716137, 44.41998], [2.885967, 2.849637, 28.224978], [2.885967, 2.849637, 36.322479], [2.885967, 2.849637, 44.41998], [2.941212, 5.48659, 26.200602], [2.941212, 5.48659, 34.298103], [2.941212, 5.48659, 42.395604], [5.697222, 2.62009, 26.200602], [5.697222, 2.62009, 34.298103], [5.697222, 2.62009, 42.395604], [2.830722, 0.212684, 22.151852], [2.830722, 0.212684, 30.249353], [2.830722, 0.212684, 38.346854], [2.830722, 0.212684, 46.444355], [0.074712, 3.079184, 30.249353], [0.074712, 3.079184, 38.346854], [0.074712, 3.079184, 46.444355]]}, "structure_after_relaxing_A": {"symbols": ["O", "O", "O", "O", "O", "O", "O", "O", "O", "O", "O", "O", "O", "O", "O", "O", "O", "O", "O", "O", "O", "O", "O", "O", "O", "O", "O", "O", "O", "O", "O", "O", "O", "Sn", "Sn", "Sn", "Sn", "Sn", "Sn", "Sn", "Sn", "Ge", "Ge", "Ge", "Ba", "Ba", "Ba", "Sr", "Sr", "Sr", "Ba", "Ba", "Sr", "Sr", "Sr", "O", "O", "O", "O", "O", "O", "O", "O", "O", "O", "O", "O", "O", "O", "O", "O", "O", "O", "O", "O", "O", "O", "O", "O", "O", "O", "O", "O", "O", "O", "O", "O", "O", "O", "O", "O", "O", "O", "O", "Sc", "Sc", "Sc", "Sc", "Sc", "Sc", "Sc", "Sc", "Sc", "Sc", "Sc", "Sc", "Sc", "La", "La", "La", "La", "La", "La", "La", "La", "La", "La", "La", "La", "La"], "cell": [[5.733, 0.0, 0.0], [0.0, 5.733, 0.0], [0.019467, -0.016863, 48.46873]], "positions": [[1.263067, 1.585586, 48.091908], [1.26001, 1.614766, 7.918347], [1.268399, 1.59082, 15.957983], [4.164971, 1.293084, 8.025099], [4.186165, 1.304966, 16.159704], [1.63253, 4.518451, -0.363083], [1.582187, 4.427652, 8.085339], [1.569721, 4.401917, 16.086174], [4.487148, 4.10597, 8.192091], [4.466851, 4.106906, 16.280128], [0.195673, 0.135455, 2.019641], [0.069624, 0.142898, 10.084545], [0.176207, 0.077778, 18.158114], [2.681893, 2.818225, 2.154911], [2.781848, 2.769674, 10.176435], [2.616774, 2.807333, 18.269763], [1.460256, 1.490684, 4.195285], [1.482973, 1.487067, 12.204249], [1.491896, 1.457307, 20.424681], [4.293118, 1.512219, 3.989994], [4.312346, 1.528273, 12.104626], [4.265745, 1.450768, 19.997065], [1.424076, 4.190383, 4.083641], [1.441892, 4.186331, 12.061031], [1.586781, 4.299387, 20.392498], [4.27453, 4.228125, 3.890516], [4.271264, 4.227537, 11.961408], [4.350724, 4.155634, 19.909881], [5.647643, 5.592187, 6.032217], [5.684614, 5.571706, 14.081112], [3.010627, 2.933714, 5.932002], [2.972389, 2.94493, 13.989222], [3.204341, 2.798294, 22.002821], [-0.015974, 0.001601, -0.022867], [0.007079, 5.726868, 8.055219], [0.014339, 5.708759, 16.121506], [2.873579, 2.860368, 8.055219], [2.861074, 2.850462, 16.120031], [0.009173, 5.721529, 4.028676], [0.010619, 5.723802, 12.082828], [0.007205, 5.7145, 20.168983], [2.839773, 2.858415, 4.026497], [2.877119, 2.857302, 12.082828], [2.95037, 2.86828, 20.163014], [2.890253, 5.704965, 2.072883], [2.886622, 5.718374, 10.125777], [2.887769, 5.692659, 18.196896], [0.004903, 2.81729, 2.179408], [0.033814, 2.838579, 10.15243], [0.020477, 2.798552, 18.174789], [2.862485, -0.000441, 5.984905], [2.867616, -0.00377, 14.03988], [5.69458, 2.87726, 5.969382], [5.720423, 2.876025, 14.013227], [5.777225, 2.948715, 22.104303], [1.243107, 1.642428, 23.805589], [1.201574, 1.674297, 31.850027], [1.204097, 1.67509, 39.945965], [4.061704, 1.139234, 24.437044], [4.068074, 1.158477, 32.697429], [4.07348, 1.165187, 40.802357], [4.090386, 1.188116, 0.078419], [1.800501, 4.613603, 23.818888], [1.70386, 4.540797, 31.850027], [1.70324, 4.541811, 39.949348], [4.588962, 4.013878, 24.541682], [4.57036, 4.024977, 32.697429], [4.569109, 4.031808, 40.801119], [4.617242, 4.031571, 0.23638], [0.565129, 0.147975, 26.185627], [0.583107, 0.158285, 34.298103], [0.584319, 0.1669, 42.389423], [2.342143, 3.023974, 26.164597], [2.322327, 3.024785, 34.298103], [2.323493, 3.023907, 42.39084], [1.208301, 1.671905, 28.633495], [1.201574, 1.674297, 36.74618], [1.189931, 1.683316, 44.847703], [4.072004, 1.162031, 27.756866], [4.068074, 1.158477, 35.898777], [4.05606, 1.143041, 44.040068], [1.704167, 4.536643, 28.633025], [1.70386, 4.540797, 36.74618], [1.732318, 4.569204, 44.802325], [4.576944, 4.022792, 27.770473], [4.57036, 4.024977, 35.898777], [4.587247, 4.014402, 44.007634], [5.327797, 5.611704, 22.120861], [5.187301, 5.541244, 30.238817], [5.188827, 5.540989, 38.346854], [5.269433, 5.541588, 46.422528], [3.452766, 2.671379, 30.236238], [3.449607, 2.674489, 38.346854], [3.378713, 2.743864, 46.433733], [0.070593, 5.695846, 24.170771], [0.019467, 5.716137, 32.273728], [0.02023, 5.719713, 40.365503], [2.859602, 2.852158, 24.128902], [2.885967, 2.849637, 32.273728], [2.887044, 2.851839, 40.36968], [2.936931, 2.88635, 0.050292], [0.016696, 5.716882, 28.206131], [0.019467, 5.716137, 36.322479], [0.043463, 5.705945, 44.39556], [2.895386, 2.851381, 28.199705], [2.885967, 2.849637, 36.322479], [2.872777, 2.861867, 44.421088], [2.948853, 5.489975, 26.137479], [2.941212, 5.48659, 34.298103], [2.946462, 5.487675, 42.400139], [5.709375, 2.625648, 26.148942], [5.697222, 2.62009, 34.298103], [5.699314, 2.624038, 42.395221], [2.868664, 0.169521, 22.190654], [2.825993, 0.21172, 30.232297], [2.830722, 0.212684, 38.346854], [2.848446, 0.22782, 46.428779], [0.080514, 3.077556, 30.231103], [0.074712, 3.079184, 38.346854], [0.03222, 3.030068, 46.478163]]}}, "run_times": ["r²SCAN relaxation of a strained layer in the DFT code, 4 runs (20 atoms): 41 to 110 s each on 16 vCPUs (AMD EPYC, Intel Xeon).", "r²SCAN bands and permittivity of a strained layer in the DFT code, 2 runs (20 atoms): 61 to 281 s each on 16 vCPUs (AMD EPYC, Intel Xeon).", "r²SCAN, HSE06, dielectric-dependent hybrid and spin–orbit levels of a strained layer in the DFT code, 2 runs (20 atoms): 133 to 137 s each on 16 vCPUs (AMD EPYC).", "r²SCAN relaxation of the superlattice (120 atoms): 240 s on 16 vCPUs (Intel Xeon)."]}